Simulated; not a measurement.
{"formula": "MgTi4Ir5", "space_group": "P4/mmm", "property": "electric field gradients and quadrupole couplings", "method": {"name": "r²SCAN", "program": "dft", "known_error": "These runs use's own PAW data, which differ from the ground state's."}, "notes": ["The gradients are for atoms at rest. Vzz is the tensor's principal value of largest size. A coupling is the size of eQVzz/h, for the isotope's tabulated quadrupole moment Q (Stone, IAEA, INDC(NDS)-0833, 2021). A site's number counts its element's sites in the structure's order.", "Spin–orbit coupling is left out, which can move the gradients at and beside Ir. In our tests it moved some heavy elements' by next to nothing, and Bi's in Bi₂Se₃ by over half."], "caution": "Some of these results are doubtful; see the notes after them.", "structure": {"cell": {"a": 2.972, "c": 16.889}, "sites": [["Mg", "1a", 0, 0, 0], ["Ti", "2g", 0, 0, 0.1952], ["Ti", "2g", 0, 0, 0.3982], ["Ir", "1d", 0.5, 0.5, 0.5], ["Ir", "2h", 0.5, 0.5, 0.1064], ["Ir", "2h", 0.5, 0.5, 0.296]], "relaxed_in": "r²SCAN", "starting_structure": "a calculated one from the Alexandria database"}, "values": {"sites": {"Mg": {"Vzz_1e21_V_per_m2": -0.1, "asymmetry": 0.0, "isotope": "25Mg", "quadrupole_coupling_size_MHz": 0.471, "highest_NQR_line_MHz": 0.141}, "Ti1": {"Vzz_1e21_V_per_m2": 0.53, "asymmetry": 0.0, "isotope": "49Ti", "quadrupole_coupling_size_MHz": 3.14, "highest_NQR_line_MHz": 0.673}, "Ti2": {"Vzz_1e21_V_per_m2": -0.35, "asymmetry": 0.0, "isotope": "49Ti", "quadrupole_coupling_size_MHz": 2.08, "highest_NQR_line_MHz": 0.446}, "Ir1": {"Vzz_1e21_V_per_m2": 6.25, "asymmetry": 0.0, "Vzz_axis": "along c", "isotope": "191Ir", "quadrupole_coupling_size_MHz": 123, "highest_NQR_line_MHz": 61.7}, "Ir2": {"Vzz_1e21_V_per_m2": 13.4, "asymmetry": 0.0, "Vzz_axis": "along c", "isotope": "191Ir", "quadrupole_coupling_size_MHz": 265, "highest_NQR_line_MHz": 133}, "Ir3": {"Vzz_1e21_V_per_m2": 5.9, "asymmetry": 0.0, "Vzz_axis": "along c", "isotope": "191Ir", "quadrupole_coupling_size_MHz": 116, "highest_NQR_line_MHz": 58.2}}}, "ground_state": {"method": "r²SCAN", "program": "dft", "energy_above_hull_meV_per_atom": 31, "magnetic_order": "none"}, "notes_on_the_results": {"notes": ["By Löwdin's projections in the DFT code, Ir1's d orbitals hold 8.01 electrons, and dxy + dx²−y² − (dxz + dyz)/2 − dz² is −0.12, with z along the axis of Vzz; Ir2's d orbitals hold 8.19 electrons, and dxy + dx²−y² − (dxz + dyz)/2 − dz² is −0.11, with z along the axis of Vzz; Ir3's d orbitals hold 8.01 electrons, and dxy + dx²−y² − (dxz + dyz)/2 − dz² is −0.10, with z along the axis of Vzz. These counts move charge from anions to cations, so they compare only between sites with like neighbours, and to about 0.03 electron. A positive imbalance makes Vzz more positive, but uneven p orbitals, which aren't counted, often outweigh it.", "The gradient at Ir1, Ir2 and Ir3 is less sure than the known error says.", "At Mg, Ti1 and Ti2, a coarser mesh of k-points may change the gradient by up to a quarter, or by 0.04 × 10²¹ V/m² where it is small."]}, "run_times": {"this_property": ["r²SCAN single point with electric field gradients (10 atoms, 2,646 k-points): 46 s on 4 vCPUs (Intel Xeon).", "r²SCAN single point with electric field gradients on a coarser k-mesh as a check (10 atoms, 1,350 k-points): 22 s on 4 vCPUs (AMD EPYC).", "r²SCAN single point (10 atoms, 576 k-points): 28 s on 4 vCPUs (AMD EPYC).", "Together these used 6.4 vCPU-minutes."]}}